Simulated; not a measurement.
{"formula": "Sc2CrCo3", "space_group": "P6_3/mmc", "property": "orbital make-up of the electronic states", "method": {"name": "r²SCAN, with Löwdin's projections of the states", "program": "our DFT code", "known_error": "In our tests on 61 crystals, our DFT code and VASP agreed within 0.05 eV on a centre and 1 point on a share nine times in ten, but another choice of orbitals often changes a share by 10 to 60% of itself, and typically moves a centre by 0.1 eV, or by 0.3 for an early metal's d and 0.7 for a metal's p."}, "notes": ["Our DFT code projects the states on free atoms' orbitals, made orthogonal by Löwdin's method, and our own script averages over energy, so counts and shares are approximate.", "A shell's centre is the mean energy of the middle 80% of its filled states, over all its element's atoms, and its marks are the means around their 10% and 90% points. Its count includes its share of the bonds, so a formally empty shell has one too.", "Energies are from the Fermi level, and states are counted down to −12 eV, or −17 for Sc 3d and Cr 3d. A shell may have gaps between its marks, so its centre is a mean and needn't be a level. Weight in a distant band can pull a mark far out, and the centre too.", "Densities of states are of both spins, and are converged to about 5%, except beside narrow peaks and in dips. Those at the Fermi level are averaged over about 0.1 eV, so beside a steep edge they take in its tail.", "The rest of the states lies in shells that aren't named, such as most elements' outer s, or in no orbital, as between the atoms. Most metals' empty p shells aren't projected on, so their neighbours' counts and shares take in part of that weight.", "The d shell of Sc is wide enough to take in part of the neighbours' states, so its weight in the filled states and at the Fermi level can be too high.", "The remaining notes are on the crystal's structure and ground state.", "r²SCAN puts the magnetic metals Cr, Fe and Co too low in energy beside many of their compounds, so one that has been made can seem unstable, most of all where that element is among its competing phases.", "A non-collinear magnetic order, of which none was calculated, may be lower.", "r²SCAN can give a metal moments that are too large, or that the real one lacks, and can choose the wrong order."], "caution": "The crystal's structure or ground state is in some doubt; see the notes after the results.", "structure": {"cell": {"a": 4.899, "c": 8.361}, "sites": [["Sc", "4f", "1/3", "2/3", 0.0707], ["Cr", "2a", 0, 0, 0], ["Co", "6h", 0.8295, 0.659, 0.25]], "relaxed_in": "r²SCAN", "starting_structure": "a calculated one from the Alexandria database"}, "values": {"filled_shells": {"Sc 3d": {"electrons_per_atom": 1.9, "centre_eV": -1.96, "lower_mark_eV": -4.1, "upper_mark_eV": -0.4}, "Cr 3d": {"electrons_per_atom": 5.1, "centre_eV": -2.04, "lower_mark_eV": -3.7, "upper_mark_eV": -0.6}, "Co 3d": {"electrons_per_atom": 7.8, "centre_eV": -2.46, "lower_mark_eV": -4.0, "upper_mark_eV": -0.9}}, "states_at_the_fermi_level_per_eV_per_atom": 0.79, "mean_states_per_eV_per_atom_in_ranges_from_the_fermi_level": {"−1.5 to 0 eV": 1.09, "−0.3 to 0 eV": 0.81, "0 to 0.3 eV": 0.71, "0 to 1.5 eV": 1.1}, "shares_at_the_fermi_level_percent": {"Co 3d": 41, "Sc 3d": 26, "Cr 3d": 16, "the rest": 18}, "states_at_the_fermi_level_per_eV_per_atom_of_its_element": {"Sc 3d": 0.61, "Cr 3d": 0.75, "Co 3d": 0.65}}, "ground_state": {"method": "r²SCAN", "program": "our DFT code", "energy_above_hull_meV_per_atom": 114, "magnetic_order": "ferrimagnetic"}, "notes_on_the_results": {"notes": ["Within 1.5 eV of the Fermi level the density of states, per eV and atom and averaged over about 0.1 eV, is highest (1.77) at −1.45 eV. Within 1.5 eV of the Fermi level it is lowest (0.64) at −0.30 eV.", "The remaining notes are on the crystal's structure and ground state.", "In its magnetic order, a distortion shifts atoms by up to 0.01 Å, which is averaged out in the structure that is given."]}, "run_times": {"this_property": ["Our DFT code, r²SCAN single point with density of states (12 atoms, 405 k-points, 2,048-point k-mesh for the density of states, spin-polarised): 56 s on 16 vCPUs (AMD EPYC)."]}}